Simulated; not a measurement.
{"formula": "Mg6PdSn", "space_group": "P4/mmm", "property": "Mössbauer parameters", "of": {"nucleus": "119Sn"}, "method": {"name": "r²SCAN", "program": "dft", "known_error": "In our tests its isomer shifts missed 27 measured ones by 0.12 mm/s on average, and its splittings were typically a quarter off, and too large for tin(II)."}, "notes": ["The parameters are for atoms at rest. Velocities are for the γ ray of 23.87 keV. The splitting has the sign of eQVzz, for the excited level's tabulated quadrupole moment Q of −132 mb (Stone, IAEA, INDC(NDS)-0833, 2021).", "The isomer shift is against CaSnO₃ or SnO₂, from the density at the nucleus by a straight line that is fitted to the measured shifts of 27 sites. How well it ranks similar crystals hasn't been tested.", "Spin–orbit coupling is left out, which can move the gradients at and beside Sn. In our tests it moved some heavy elements' by next to nothing, and Bi's in Bi₂Se₃ by over half."], "structure": {"cell": {"a": 4.325, "c": 8.592}, "sites": [["Mg", "1a", 0, 0, 0], ["Mg", "1b", 0, 0, 0.5], ["Mg", "4i", 0, 0.5, 0.2306], ["Pd", "1c", 0.5, 0.5, 0], ["Sn", "1d", 0.5, 0.5, 0.5]], "relaxed_in": "r²SCAN", "starting_structure": "a calculated one from the Alexandria database"}, "values": {"sites": {"Sn": {"isomer_shift_mm_per_s": 2.09, "quadrupole_splitting_mm_per_s": -0.79, "Vzz_1e21_V_per_m2": 9.5, "asymmetry": 0, "Vzz_axis": "along c"}}}, "ground_state": {"method": "r²SCAN", "program": "dft", "energy_above_hull_meV_per_atom": 80, "magnetic_order": "none"}, "notes_on_the_results": {"notes": ["By Löwdin's projections, Sn's valence shell holds 1.81 s and 4.24 p electrons, of which the p orbital along the axis of Vzz holds 1.36 electrons, and the two across it 1.44 each on average. These counts move charge from anions to cations, so they compare only between sites with like neighbours, and to about 0.03 electron. In our tests an imbalance of under 0.2 electron followed the gradient poorly. In a few test crystals an s electron was worth about +3.6 mm/s of shift, and a p electron −0.4."]}, "run_times": {"this_property": ["r²SCAN single point with electric field gradients (8 atoms, 2,560 k-points): 10 s on 16 vCPUs (AMD EPYC).", "r²SCAN single point with electric field gradients (8 atoms, 1,152 k-points): 19 s on 4 vCPUs (AMD EPYC).", "r²SCAN single point (8 atoms, 512 k-points): 14 s on 4 vCPUs (AMD EPYC).", "Together these used 4.9 vCPU-minutes."]}}